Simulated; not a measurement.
{"formula": "CsTl2MnCl5", "space_group": "I4/mcm", "property": "orbital make-up of the electronic states", "method": {"name": "r²SCAN+U+rVV10 (U = 1.7 eV on Mn), with Löwdin's projections of the states", "program": "our DFT code", "known_error": "In our tests on eleven compounds of Cr to Ni, VASP's U, which acts on other orbitals than our DFT code's, gave the d states 1 to 9 points more of the valence edge, in one made the lowest empty state another band's, and moved the d states' centre up by up to 0.4 eV and the anion's p down by up to 0.6 in the five where those were compared, while another choice of orbitals often changes a share by 10 to 60% of itself."}, "notes": ["Our DFT code projects the states on free atoms' orbitals, made orthogonal by Löwdin's method, and our own script averages over energy, so counts and shares are approximate.", "A shell's centre is the mean energy of the middle 80% of its filled states, over all its element's atoms, and its marks are the means around their 10% and 90% points. Its count includes its share of the bonds, so a formally empty shell has one too.", "Energies are from the valence-band top, and states are counted down to −12 eV, or −17 for Cs 5p, Tl 6s, Tl 6p and Cl 3p. A shell may have gaps between its marks, so its centre is a mean and needn't be a level. Weight in a distant band can pull a mark far out, and the centre too.", "The U lowers the filled states of the shell that it acts on and raises the empty ones, so these figures depend on its size.", "The shares of the highest filled and the lowest empty state are means over any states that are degenerate with them. Those within 0.3 eV can differ, since a flatter band nearby can outweigh that state.", "The rest of the states lies in shells that aren't named, such as most elements' outer s, or in no orbital, as between the atoms. Most metals' empty p shells aren't projected on, so their neighbours' counts and shares take in part of that weight.", "The empty d shell of Cs isn't projected on, so the other atoms' shares take in part of that weight.", "These states are calculated without spin–orbit coupling, which would split Cs 5p and Tl 6p.", "The remaining notes are on the crystal's structure and ground state.", "In our tests on five chlorides and bromides, the gap in r²SCAN with a U was up to 1.5 eV too narrow.", "With spin–orbit coupling a gap in r²SCAN+U+rVV10 is usually too narrow, so it needn't be nearer the real one than the gap without.", "r²SCAN+U+rVV10 can choose the wrong magnetic order, or give one to a crystal that really has none."], "structure": {"cell": {"a": 8.507, "c": 14.667}, "sites": [["Cs", "4a", 0, 0, 0.25], ["Tl", "8h", 0.1601, 0.6601, 0], ["Mn", "4b", 0, 0.5, 0.25], ["Cl", "4c", 0, 0, 0], ["Cl", "16l", 0.1526, 0.6526, 0.3508]], "relaxed_in": "r²SCAN+U+rVV10 (U = 1.7 eV on Mn)", "starting_structure": "a calculated one from the Alexandria database"}, "values": {"filled_shells": {"Cs 5p": {"electrons_per_atom": 6.0, "centre_eV": -6.58, "lower_mark_eV": -6.7, "upper_mark_eV": -6.1}, "Tl 6s": {"electrons_per_atom": 1.9, "centre_eV": -3.13, "lower_mark_eV": -4.8, "upper_mark_eV": -0.3}, "Tl 6p": {"electrons_per_atom": 0.8, "centre_eV": null, "lower_mark_eV": null, "upper_mark_eV": -0.9}, "Mn 3d": {"electrons_per_atom": 5.2, "centre_eV": -2.84, "lower_mark_eV": -4.2, "upper_mark_eV": -0.7}, "Cl 3p": {"electrons_per_atom": 5.6, "centre_eV": -1.99, "lower_mark_eV": -3.9, "upper_mark_eV": -0.6}}, "shares_within_0.3_eV_of_the_valence_band_top_percent": {"Cl 3p": 68, "Tl 6s": 25, "Mn 3d": 3, "Tl 6p": 3, "the rest": 1}, "shares_within_0.3_eV_of_the_conduction_band_bottom_percent": {"Tl 6p": 55, "Mn 3d": 20, "Cl 3p": 6, "Tl 6s": 2, "the rest": 17}, "shares_of_the_highest_filled_state_percent": {"Cl 3p": 66, "Tl 6s": 30, "Mn 3d": 2, "Tl 6p": 1, "the rest": 1}, "shares_of_the_lowest_empty_state_percent": {"Tl 6p": 57, "Mn 3d": 10, "Cl 3p": 7, "Tl 6s": 1, "the rest": 25}}, "ground_state": {"method": "r²SCAN+U+rVV10", "program": "our DFT code", "energy_above_hull_meV_per_atom": 27, "magnetic_order": "antiferromagnetic"}, "notes_on_the_results": {"notes": ["Part of Tl 6p lies far down, among the s bands, which pull its lower mark down to −14.5 eV, and can pull its centre too, which comes out at −4.73 eV, so neither is given as a value.", "The highest energy at which Cs 5p holds most of the states is −6.41 eV, and the next band begins 1.45 eV above that."]}, "run_times": {"this_property": ["Our DFT code, r²SCAN+U+rVV10 single point with density of states (18 atoms, 4×4×4 k-mesh, 8×8×8 k-mesh for the density of states, spin-polarised): 91 s on 16 vCPUs (AMD EPYC)."]}}